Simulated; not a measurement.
{"formula": "La2TiO5", "space_group": "Pnma", "property": "Seebeck coefficient against doping and temperature", "of": {"carriers": "holes"}, "method": {"name": "Boltzmann equation at a constant relaxation time, on HSE06's bands with spin–orbit coupling, as our own script fitted them to its levels and r²SCAN's", "program": "The DFT code and BoltzTraP2 26.3.1", "known_error": "In our only tests with gaps over 1 eV in r²SCAN, on three oxides and TiCoSb, whose gaps reach 2.2 eV, it fell short of all 14 measured coefficients, typically by a third. Our checks add no k-points between the lines that a note describes, so a value can occasionally be off by several times what they show, above all where many bands cross near an edge, as in a supercell."}, "notes": ["Each mass is that of one parabolic band with as many holes and the same conductivity or Seebeck coefficient.", "The values without an axis are for grains of all orientations side by side.", "While one sign of carrier conducts, the coefficient depends on how the relaxation time changes with energy, and not on its length. The second set of values has scattering in proportion to the density of states, which in doped crystals missed measurements by more, nearly always falling short, and sometimes had the wrong sign.", "Doping only moves the Fermi level in the static crystal's bands, which is crude at 10²¹ per cm³. Phonon drag and polarons are left out, and whether the crystal can be so doped or so heated isn't calculated.", "The remaining notes are on the crystal's structure and ground state.", "In a wide-gap oxide of Ti, V, Nb, Ta, Mo or W, the gap in r²SCAN is typically 0 to 15% below the measured edge of absorption, by our tests."], "caution": "Some of these results are doubtful; see the notes after them.", "structure": {"cell": {"a": 11.038, "b": 3.929, "c": 11.431}, "sites": [["La", "4c", 0.096, 0.25, 0.2157], ["La", "4c", 0.1364, 0.25, 0.5608], ["Ti", "4c", 0.1935, 0.25, 0.8722], ["O", "4c", 0.0385, 0.25, 0.8299], ["O", "4c", 0.2264, 0.25, 0.0337], ["O", "4c", 0.2618, 0.25, 0.3758], ["O", "4c", 0.2811, 0.25, 0.7298], ["O", "4c", 0.4915, 0.25, 0.102]], "relaxed_in": "r²SCAN", "starting_structure": "a measured one from the Crystallography Open Database"}, "values": {"net_doping_per_cm3": [1e+18, 1e+19, 1e+20, 1e+21], "seebeck_coefficient_microvolt_per_K": {"300 K": [712, 513, 316, 122], "600 K": [765, 567, 368, 169], "900 K": [798, 600, 402, 203]}, "seebeck_coefficient_with_scattering_by_density_of_states_microvolt_per_K": {"300 K": [678, 480, 283, 95], "600 K": [738, 540, 341, 142], "900 K": [774, 575, 377, 178]}, "seebeck_coefficient_by_axis_microvolt_per_K": {"a": {"300 K": [710, 512, 312, 111], "600 K": [791, 592, 395, 205], "900 K": [846, 647, 449, 256]}, "b": {"300 K": [720, 521, 324, 134], "600 K": [775, 577, 378, 179], "900 K": [806, 608, 409, 210]}, "c": {"300 K": [702, 503, 305, 105], "600 K": [747, 548, 350, 148], "900 K": [778, 579, 381, 180]}}, "conductivity_over_relaxation_time_1e18_per_ohm_m_s": {"300 K": [0.0096, 0.096, 0.95, 8.5], "600 K": [0.0066, 0.066, 0.65, 5.7], "900 K": [0.0045, 0.045, 0.45, 4.0]}, "conductivity_over_relaxation_time_by_axis_1e18_per_ohm_m_s": {"a": {"300 K": [0.0011, 0.011, 0.11, 0.93], "600 K": [0.00079, 0.0079, 0.078, 0.71], "900 K": [0.00065, 0.0065, 0.064, 0.61]}, "b": {"300 K": [0.016, 0.16, 1.6, 15], "600 K": [0.012, 0.12, 1.1, 10], "900 K": [0.0083, 0.083, 0.83, 7.6]}, "c": {"300 K": [0.012, 0.12, 1.2, 10], "600 K": [0.0073, 0.073, 0.72, 6.0], "900 K": [0.0046, 0.046, 0.45, 3.9]}}, "fermi_level_below_the_valence_band_top_eV": {"300 K": [-0.16, -0.1, -0.04, 0.04], "600 K": [-0.37, -0.25, -0.13, 0.0], "900 K": [-0.6, -0.42, -0.24, -0.06]}, "conductivity_mass_in_electron_masses": {"300 K": [2.9, 2.9, 3.0, 3.3], "600 K": [4.3, 4.3, 4.4, 4.9], "900 K": [6.2, 6.2, 6.3, 7.0]}, "seebeck_mass_in_electron_masses": {"300 K": [5.4, 5.4, 5.4, 4.6], "600 K": [4.1, 4.1, 4.1, 3.7], "900 K": [3.5, 3.5, 3.5, 3.3]}, "highest_power_factor_over_relaxation_time_1e10_W_per_m_K2_s": {"300 K": 15, "600 K": 17, "900 K": 17}, "doping_at_that_power_factor_per_cm3": {"300 K": 5e+20, "600 K": 7e+20, "900 K": 1e+21}, "seebeck_coefficient_at_that_power_factor_microvolt_per_K": {"300 K": 176, "600 K": 196, "900 K": 203}, "gap_of_these_bands_eV": 5.12}, "ground_state": {"method": "r²SCAN", "program": "dft", "energy_above_hull_meV_per_atom": 0, "magnetic_order": "none"}, "notes_on_the_results": {"notes": ["The bands are r²SCAN's, corrected by a fit to HSE06's own levels at 38 k-points. Near the edges the fit misses a point that is left out of it by about 6 meV, on average.", "The bands have a gap of 5.12 eV, against a gap of 3.84 eV in r²SCAN with spin–orbit coupling. HSE06 places f bands only roughly, so these results would be unreliable if the narrow f bands of La lay near a band edge, which this calculation doesn't tell.", "Within 0.3 eV of their top, the valence bands have maxima at a point near k = (0.36, 0.31, 0) (2 valleys), at a point near k = (0.5, 0.31, 0) (2 valleys, 0.01 eV lower), at Γ (one valley, 0.14 eV lower), at a point near k = (0, 0.31, 0.31) (2 valleys, 0.16 eV lower) and further off at other points. Here k is in the reciprocal axes of the conventional cell. Valleys with a barrier of under 15 meV between them count as one. Where two bands cross, the interpolation can make the crossing look like a valley.", "The sums count the calculated bands' states within 1.2 eV of the band edges, with BoltzTraP2's limit on the Fermi function's argument (fd._FD_XMAX) set to 60. For the second set, our script finds the mean squared velocity at each energy in bins of 0.005 meV, on up to eight randomly shifted k-meshes.", "BoltzTraP2 interpolated the bands from 210 k-points that symmetry leaves distinct, and misses further points near the edges by about 2 meV. The crystal's lattice planes lie up to 11.4 Å apart, so each k-point near a band edge was put on a line of 12 across the zone, at right angles to those planes. As a check, the sums were repeated with lines of half as many, and with a Fourier series that is smoother from one line to the next, each time with other random shifts. That changes the given tables of Seebeck coefficients and conductivities by 3% or less, with a coefficient's size taken as at least 86 μV/K and at most 500.", "The highest power factor is sought among the dopings of 10¹⁷ to 10²¹ per cm³ that give the coefficient the carriers' own sign, and leave the Fermi level within 0.5 eV of the gap. At 900 K it is still rising at one of those limits."]}, "run_times": {"this_property": ["r²SCAN+SOC single point with band energies, 7 runs (32 atoms, 20 k-points): from 32 s (bands at 8 k-points) to 5.5 min (bands at 48 k-points) on 16 vCPUs, summing to 17 min.", "Gaussian-process model of a hybrid's correction to the bands, 3 runs: 2 s each on 4 vCPUs (AMD EPYC), summing to 6 s.", "HSE06+SOC single point with band energies, 5 runs (32 atoms, 12 k-points, bands at 6 k-points, light settings): 3.9 to 4.4 min each on 32 vCPUs (AMD EPYC), summing to 21 min.", "BoltzTraP2, band interpolation and Boltzmann transport, 3 runs (32 atoms, 40 bands): from 27 s (108 irreducible k-points) to 31 s (210 irreducible k-points) on 4 vCPUs (AMD EPYC), summing to 87 s.", "BoltzTraP2, band interpolation and search for valleys (32 atoms, 40 bands, 72 irreducible k-points): 3 s on 4 vCPUs (AMD EPYC).", "Together these used 16 vCPU-hours."]}}